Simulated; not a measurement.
{"formula": "Ta4Zn3", "space_group": "P6/mmm", "property": "surface energy and work function", "of": {"face": "(0 0 0 1)", "terminations": ["3 Zn, with Ta at 1.33 Å beneath it as cut", "Ta, with 2 Ta at 1.22 Å beneath it as cut"]}, "method": {"name": "r²SCAN on a slab", "program": "dft", "known_error": "In our r²SCAN tests, work functions were 0.2 eV too low on average and up to 0.7 (37 faces of 16 crystals), and five elements' mean surface energies within 21% of measurement; compounds' are untested."}, "notes": ["The surface stress is rough: in our test on one face of a metal, it went from 0.8 to 1.9 N/m with the mesh and the thickness.", "The cut breaks 55.0 Ta–Zn (2.84 to 2.93 Å) and 4.6 Ta–Ta (2.66 Å) bonds per nm², for the two new faces together.", "The slab's two sides differ, so its energy and stress are their means, and any pair of numbers is in the order of the terminations.", "The slab is bare and stoichiometric. A learned potential (PET-OMat) chose its cut and starting positions, from which r²SCAN relaxed it, with its middle held. A reconstruction may have been missed, and no other thickness was tried.", "The values leave out spin–orbit coupling."], "values": {"mean_surface_energy_J_per_m2": 2.48, "work_function_eV": [4.86, 3.97], "mean_tensile_surface_stress_averaged_over_directions_N_per_m": 2.5, "outer_atoms_move_out_from_slab_middle_A": [{"Zn": -0.13}, {"Ta": -0.06}]}, "structure": {"cell": {"a": 5.019, "c": 5.1}, "sites": [["Ta", "2c", "1/3", "2/3", 0], ["Ta", "2e", 0, 0, 0.2392], ["Zn", "3g", 0.5, 0, 0.5]], "relaxed_in": "r²SCAN", "starting_structure": "a calculated one, made by putting other elements into a structure from the Materials Project or the Crystallography Open Database and relaxing it with the learned potential PET-OMat", "slab": {"atoms": 21, "thickness_A": 15.3, "surface_cell": {"a": 5.02, "b": 5.02, "gamma": 120.0}}}, "ground_state": {"method": "r²SCAN", "program": "dft", "energy_above_hull_meV_per_atom": 0, "magnetic_order": "none"}, "run_times": {"this_property": ["The learned potential PET-OMat, first guess at the structure, which DFT may not use (7 atoms): 11 s on 4 vCPUs (AMD EPYC).", "The learned potential PET-OMat, screening and relaxations of candidate slabs, 3 runs (at most 112 atoms): from 28 s (1 face) to 3.9 min (12 faces) on 16 vCPUs, summing to 5.1 min.", "r²SCAN relaxation in a fixed cell, 5 runs (cell with vacuum): from 25 s (21 atoms, 64 k-points, 6 steps) to 1.9 min (56 atoms, 24 k-points, 6 steps) on 16 vCPUs (Intel Xeon), summing to 7.1 min.", "r²SCAN single point, 4 runs: from 16 s (7 atoms, 1,573 k-points) to 4.0 min (7 atoms, 2,420 k-points) on 4 vCPUs (Intel Xeon), summing to 7.2 min.", "r²SCAN single point, 6 runs: from 38 s (14 atoms, 960 k-points) to 1.7 min (56 atoms, 64 k-points, cell with vacuum) on 16 vCPUs (Intel Xeon), summing to 7.0 min.", "Together these used 5.6 vCPU-hours.", "These runs were for 5 cuts of its faces together."]}}